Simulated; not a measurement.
{"formula": "LaIrPtP2", "space_group": "P4/nmm", "property": "Bader charges", "method": {"name": "r²SCAN, with Bader's analysis of the density", "program": "our DFT code", "known_error": "In our tests on over 100 crystals, our DFT code's and VASP's mean charges of an element differed by 0.01 e in the median, and by about 0.3 e at most, in perchlorates, where our DFT code's match a calculation with all the electrons."}, "notes": ["Sites are numbered by element in the order of the structure's list, and are given only where an element's atoms differ by 0.05 e or more.", "A Bader charge is not an oxidation state: in a salt it's usually smaller, and in an alloy it also counts how the atoms share the space.", "Our own script averages the atoms' charges, and gives any maximum of the density on a bond between two like atoms of a non-metal or metalloid to those atoms.", "Electrons between the atoms, as in an electride, count as an atom's unless the density has a maximum there.", "The values leave out spin–orbit coupling."], "values": {"mean_charges_e": {"La": 1.64, "Ir": -0.62, "Pt": -0.52, "P": -0.25}, "charges_of_unlike_sites_e": {"P1": -0.21, "P2": -0.29}, "mean_basin_volumes_Å3": {"La": 19.3, "Ir": 18.7, "Pt": 19.4, "P": 15.1}}, "structure": {"origin_choice": 2, "cell": {"a": 4.296, "c": 9.504}, "sites": [["La", "2c", 0.25, 0.25, 0.2563], ["Ir", "2c", 0.25, 0.25, 0.6074], ["Pt", "2a", 0.75, 0.25, 0], ["P", "2b", 0.75, 0.25, 0.5], ["P", "2c", 0.25, 0.25, 0.8588]], "relaxed_in": "r²SCAN", "starting_structure": "a calculated one from the Open Quantum Materials Database"}, "ground_state": {"method": "r²SCAN", "program": "our DFT code", "energy_above_hull_meV_per_atom": 60, "magnetic_order": "none"}, "run_times": {"this_property": ["Our DFT code, r²SCAN single point with Bader charges (10 atoms, 486 k-points): 27 s on 4 vCPUs (AMD EPYC)."]}}